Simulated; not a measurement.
{"formula": "Pd6AlSb2", "space_group": "P-62m", "property": "Bader charges", "method": {"name": "r²SCAN, with Bader's analysis of the density", "program": "our DFT code", "known_error": "In our tests on over 100 crystals, our DFT code's and VASP's mean charges of an element differed by 0.01 e in the median, and by about 0.3 e at most, in perchlorates, where our DFT code's match a calculation with all the electrons."}, "notes": ["Sites are numbered by element in the order of the structure's list, and are given only where an element's atoms differ by 0.05 e or more.", "A Bader charge is not an oxidation state: in a salt it's usually smaller, and in an alloy it also counts how the atoms share the space.", "Our own script averages the atoms' charges, and gives any maximum of the density on a bond between two like atoms of a non-metal or metalloid to those atoms.", "Electrons between the atoms, as in an electride, count as an atom's unless the density has a maximum there.", "The values leave out spin–orbit coupling."], "values": {"mean_charges_e": {"Pd": -0.48, "Al": 1.91, "Sb": 0.49}, "charges_of_unlike_sites_e": {"Pd1": -0.34, "Pd2": -0.63}, "mean_basin_volumes_Å3": {"Pd": 17.7, "Al": 5.8, "Sb": 18.0}}, "structure": {"cell": {"a": 7.04, "c": 3.447}, "sites": [["Pd", "3f", 0.3779, 0, 0], ["Pd", "3g", 0.7415, 0, 0.5], ["Al", "1a", 0, 0, 0], ["Sb", "2d", "1/3", "2/3", 0.5]], "relaxed_in": "r²SCAN", "starting_structure": "a calculated one from the Alexandria database"}, "ground_state": {"method": "r²SCAN", "program": "our DFT code", "energy_above_hull_meV_per_atom": 0, "magnetic_order": "none"}, "run_times": {"this_property": ["Our DFT code, r²SCAN single point with Bader charges (9 atoms, 686 k-points): 32 s on 4 vCPUs (AMD EPYC)."]}}